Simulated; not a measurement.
{"formula": "Cd2Sn2SbP3", "space_group": "C2", "property": "point defect", "of": {"defect": "P vacancy", "site": ["P", "2b", 0, 0.7672, 0.5]}, "method": {"name": "DD-RSH-CAM supercell at one k-point, with the atoms held where r²SCAN+rVV10 left them after a search in PBEsol, and corrected for its size", "program": "VASP 6.6.1, with our DFT code for the band gap and the permittivities, and pydefect 0.10.1 for the correction", "known_error": "Seven anion vacancies' levels were 0.2 eV from measured ones on average."}, "notes": ["Those differ slightly, which adds to the error of any difference between the runs, and can by itself fail a check.", "Charges from +3 to −1 were calculated, in a supercell of 48 atoms whose images lie 11.3 Å apart. There, at one mean-value k-point, away from Γ, VASP relaxed 13 defect structures with PBEsol, and then, with r²SCAN+rVV10, the best at each charge that the defect held. A relaxation stops, often at its first step in the second functional, once it is predicted to gain under 4 meV more in the first or 8 meV in the second, and that gain is counted. One that runs out of steps may have up to 50 meV left. The size correction (after Kumagai and Oba) uses a static permittivity of 13.3 to 14.7 by axis, from our DFT code's perturbation theory with r²SCAN. That functional gives this crystal a direct gap of only 0.48 eV, so the permittivity is a rough one, from a coarse k-mesh that avoids the points of high symmetry. Of two sites it is on the one that is lowest at a charge of +3, by 0.05 eV in PBEsol. Its other charges were started only there, and on another site its levels may differ."], "caution": "Some of these results are doubtful; see the notes after them.", "structure": {"cell": {"a": 13.273, "b": 6.029, "c": 6.097, "beta": 116.65}, "sites": [["Cd", "4c", 0.1358, 0, 0.8632], ["Sn", "4c", 0.1286, 0.5332, 0.3909], ["Sb", "2a", 0, 0.2603, 0], ["P", "2b", 0, 0.7672, 0.5], ["P", "4c", 0.2505, 0.2739, 0.7393]], "relaxed_in": "r²SCAN+rVV10", "starting_structure": "a calculated one from the Open Quantum Materials Database"}, "values": {"host_band_gap_eV": 0.79, "stable_charges": null, "transition_levels": [{"charges": "+1/0", "above_valence_band_eV": null, "below_conduction_band_eV": null}, {"charges": "0/-1", "above_valence_band_eV": null, "below_conduction_band_eV": null}]}, "ground_state": {"method": "r²SCAN+rVV10", "program": "our DFT code", "energy_above_hull_meV_per_atom": 25, "magnetic_order": "none"}, "notes_on_the_results": {"notes": ["VASP then ran DD-RSH-CAM on three of the defect's structures and on the perfect cell, with the atoms held. Those are the states that were stable in r²SCAN or might become so, and the hybrid hasn't tested any other charge. The valence-band top is the perfect cell's highest level, moved by r²SCAN's step from its k-point to the true top, and the gap of 0.8 eV is DD-RSH-CAM's by our DFT code. These values leave out spin–orbit coupling, which narrows the ground state's gap by 0.05 eV. DD-RSH-CAM's share of exact exchange falls from 100% at short range to 8% at long range, which is the inverse of the crystal's electronic permittivity, and is half way between at 0.4 Å.", "A carrier is widely spread in the hybrid. In so small a cell its exchange with itself and the size correction then make its level too deep, so that isn't settled. In our tests such acceptors came out 0.15 to 0.35 eV deeper than measured.", "As the Fermi level rises through the gap, the defect's charge seems to go from +1 to 0, then −1. (+1/0) isn't settled, and came out 0.15 eV above the valence-band top and 0.63 eV below the conduction-band bottom. (0/−1) isn't settled, and came out 0.27 eV above the valence-band top and 0.52 eV below the conduction-band bottom.", "Counting from the valence-band top, the study from r²SCAN+rVV10's energies, in HSE06's gap of 0.8 eV, has (0/−1) at 0.09 eV. That puts (0/−1) 0.71 eV below HSE06's conduction-band bottom.", "At a charge of +1, its 2 nearest Sn (at first 2.52 Å away) move about 0.35 Å inwards, and its 2 nearest Cd (at first 2.56 Å away) move by under 0.05 Å on average. At a charge of 0, with one unpaired electron, its 2 nearest Sn (at first 2.52 Å away) move about 0.35 Å inwards, and its 2 nearest Cd (at first 2.56 Å away) move about 0.15 Å inwards. At a charge of −1, its 2 nearest Sn (at first 2.52 Å away) move about 0.35 Å inwards, and its 2 nearest Cd (at first 2.56 Å away) move about 0.2 Å inwards.", "At a charge of +1 and 0 a carrier has a wide orbital, which in so small a cell gains up to 0.14 eV too much by exchange with itself, so it may be bound that much less.", "The remaining notes are on the crystal's structure and ground state.", "In r²SCAN+rVV10, a gap as narrow as this crystal's is often half the real one, or less."]}, "run_times": {"this_property": ["Our DFT code, r²SCAN DFPT permittivity and Born charges with their ground state (8 atoms, 200 k-points, further k-points of its own for the field's response): 3.2 min on 16 vCPUs (AMD EPYC).", "Our DFT code, RPA@r²SCAN dielectric matrix at one q-point with its ground state (8 atoms, 4 k-points, 910 empty bands, 150 eV screening cutoff): 14 s on 16 vCPUs (AMD EPYC).", "Our DFT code, DD-RSH-CAM single point (8 atoms, 75 k-points): 59 s on 16 vCPUs (AMD EPYC).", "Our DFT code, DD-RSH-CAM's screened stand-in single point with band energies (8 atoms, 75 k-points, bands at 1 k-point): 69 s on 16 vCPUs (AMD EPYC).", "Our DFT code, r²SCAN single point, 2 runs (8 atoms): 21 s (50 k-points) and 29 s (200 k-points) on 4 vCPUs.", "Our DFT code, r²SCAN single point with band energies, 2 runs (8 atoms, 120 k-points): 11 s (bands at 5 k-points) and 71 s (bands at 180 k-points) on 4 vCPUs.", "Our DFT code, HSE06 single point with band energies (8 atoms, 75 k-points, bands at 1 k-point): 83 s on 16 vCPUs (AMD EPYC).", "Our DFT code, r²SCAN single point with band energies (8 atoms, 5×5×5 k-mesh, bands at 4 k-points): 10 s on 4 vCPUs (AMD EPYC 9R45).", "Our DFT code, r²SCAN DFPT permittivity and Born charges with their ground state (8 atoms, 48 k-points): 8.2 min on 4 vCPUs (Intel Xeon Platinum 8488C).", "Our DFT code, r²SCAN DFPT Γ-point phonons with their ground state (8 atoms, 48 k-points): 40 min on 4 vCPUs (Intel Xeon 6975P-C).", "pydefect, finite-size charge corrections, 14 runs: 1 to 3 s each on 4 vCPUs, summing to 29 s.", "Its runs, timed or not, include those on the perfect crystal, and the semilocal search for the defect's structures."]}}